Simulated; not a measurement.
{"formula": "Rb3Sb2Br9", "space_group": "P-3m1", "property": "relaxed structure and ground state", "method": {"name": "revTPSS", "program": "VASP 6.6.1", "in_general": "The crystal is relaxed with density functional theory in VASP, a plane-wave PAW code, using revTPSS, a meta-GGA functional, with spin. DFT starts from a learned potential's guess (PET-MAD or PET-OMat) where that lies near the starting structure, and from the starting structure too where the guess goes far. A few collinear magnetic orders are tried wherever a moment survives, and the relaxation keeps the starting symmetry unless such an order lowers it. All this is at 0 K, for perfectly ordered crystals, without zero-point energy, spin–orbit coupling, a Hubbard U or long-range dispersion forces. VASP gives the energies, forces and stresses, and our own optimiser moves the atoms and the cell, with the stress corrected for the finite cutoff.", "caveats": ["In our tests this functional took one or more elements, which it isn't run on, to energies that seem too low by over 0.1 eV per atom. A compound could do the same."]}, "structure": {"cell": {"a": 7.974, "c": 9.754}, "sites": [["Rb", "1a", 0, 0, 0], ["Rb", "2d", "1/3", "2/3", 0.3344], ["Sb", "2d", "1/3", "2/3", 0.8127], ["Br", "3e", 0.5, 0, 0], ["Br", "6i", 0.1716, 0.8284, 0.6624]], "relaxed_in": "revTPSS", "starting_structure": "a calculated one from the Materials Project", "before_relaxation": {"space_group": "P-3m1", "cell": {"a": 7.853, "c": 9.705}, "sites": [["Rb", "1a", 0, 0, 0], ["Rb", "2d", "1/3", "2/3", 0.3326], ["Sb", "2d", "1/3", "2/3", 0.8093], ["Br", "3e", 0.5, 0, 0], ["Br", "6i", 0.1687, 0.8313, 0.6597]]}}, "values": {"volume_Å3_per_atom": 38.36, "density_g_per_cm3": 3.77, "formation_energy_eV_per_atom": -1.197, "band_gap_eV": 2.01, "least_direct_gap_eV": 2.01, "magnetic_order": "none"}, "notes_on_the_results": {"notes": ["Relaxed Rb₃Sb₂Br₉: space group P-3m1, 14 atoms in the primitive cell, 38.36 Å³ per atom, 3.77 g/cm³", "Neighbours: Rb1 has 12 Br (6 at 3.99 and 6 at 4.06 Å) [RbBr₁₂ cuboctahedron]. Rb2 has 12 Br (3 at 3.90 and 9 at 3.99 Å) [RbBr₁₂ cuboctahedron]. Sb has 6 Br (3 at 2.67 and 3 at 2.94 Å). Br1 has 2 Sb at 2.94 Å (180° apart) and 4 Rb at 3.99 Å. Br2 has 1 Sb at 2.67 Å and 4 Rb (1 at 3.90, 2 at 3.99 and 1 at 4.06 Å).", "Formation energy: −1.197 eV per atom, from bcc Rb (space group Im-3m), rhombohedral Sb (space group R-3m) and solid Br₂ (space group Cmce).", "Magnetism: no moments survive from a start with parallel spins.", "Band gap (revTPSS): 2.01 eV, direct, at Γ. The conduction bands are as low at a point near k = (0.01, 0.24, 0.39), to within 0.01 eV. Here k is in the reciprocal axes of the conventional cell."]}, "run_times": {"this_calculation": ["VASP, revTPSS single point (14 atoms, 18 k-points, spin-polarised, light settings): 15 min on 4 vCPUs (AMD EPYC).", "The learned potential PET-OMat, finite-difference Hessian to precondition DFT's relaxation, 2 runs (14 atoms): 11 to 13 s each on 4 vCPUs (AMD EPYC).", "VASP, revTPSS relaxation, 2 runs (14 atoms): 5.2 min (36 k-points, 3 steps) and 7.2 min (18 k-points, 4 steps) on 16 vCPUs.", "VASP, revTPSS single point with band energies, 2 runs (14 atoms, 18 k-points): 6.5 min (bands at 34 k-points) and 9.5 min (bands at 99 k-points) on 16 vCPUs (AMD EPYC).", "Together these used 8.6 vCPU-hours."]}}